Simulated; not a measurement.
{"material": "amorphous Ge₂₁Se₇₉", "nominal_atomic_percent": {"Ge": 21.0, "Se": 79.0}, "how_its_cells_were_made": "A learned potential (a NEP) cooled 6 melts of about 100 atoms (starting temperature 1200 K) at 0.7 K/ps, under 0.3 GPa, and another, PET-MAD, annealed them. VASP, in r²SCAN+rVV10 without spin, then relaxed each glass's atoms and volume at 0 K. The melts were cooled under a load, which was chosen to bring six trial glasses near their measured densities. So fast a quench leaves more disorder than a real glass has, and the composition may really crystallise or unmix.", "cell": "Number 2 of 6. One cell's values scatter about the glass's.", "atoms_in_the_cell": {"Ge": 21, "Se": 79}, "structure": {"method": "A learned potential's quench, last relaxed in r²SCAN+rVV10 by our DFT code.", "cubic_cell_side_angstrom": 14.379, "positions_angstrom": {"Ge": [[7.24, 13.95, 7.32], [7.45, 5.55, 5.22], [9.28, 4.94, 2.77], [4.15, 4.67, 4.81], [9.95, 0.2, 0.96], [4.46, 13.22, 4.97], [11.59, 6.1, 0.57], [8.66, 9.2, 9.0], [4.38, 6.07, 12.08], [0.14, 7.83, 5.84], [10.85, 11.98, 3.18], [13.93, 7.29, 2.87], [2.03, 4.51, 2.49], [11.26, 4.58, 8.93], [7.69, 11.48, 4.97], [1.05, 0.08, 4.86], [13.04, 2.3, 6.91], [6.56, 2.95, 7.36], [5.83, 9.12, 11.14], [5.71, 8.62, 0.17], [0.12, 13.96, 8.7]], "Se": [[7.66, 1.43, 5.95], [6.65, 7.57, 2.05], [0.86, 8.96, 3.87], [11.11, 6.99, 8.87], [5.32, 6.67, 5.3], [8.29, 8.55, 6.72], [10.32, 10.97, 11.44], [10.15, 14.26, 3.34], [6.12, 2.02, 9.52], [5.69, 6.88, 10.29], [7.8, 4.96, 7.49], [6.11, 13.37, 14.26], [9.12, 10.38, 3.47], [11.5, 11.66, 0.9], [3.69, 7.65, 13.7], [4.97, 13.2, 7.29], [0.66, 10.1, 0.26], [0.25, 13.24, 2.97], [13.4, 9.29, 7.34], [6.43, 9.75, 6.02], [9.34, 6.69, 4.38], [3.04, 11.33, 4.52], [12.6, 11.5, 4.69], [10.32, 1.88, 11.26], [12.47, 6.14, 12.74], [1.5, 0.5, 12.13], [6.45, 13.06, 3.69], [3.27, 0.79, 4.23], [11.05, 3.59, 6.76], [14.08, 12.11, 10.12], [3.0, 1.37, 0.91], [3.68, 2.55, 12.9], [1.76, 8.35, 8.94], [3.62, 9.89, 11.63], [1.69, 1.04, 9.86], [4.39, 4.28, 2.45], [4.93, 10.47, 1.42], [0.12, 9.35, 12.54], [10.67, 13.25, 11.03], [7.41, 3.76, 3.61], [0.93, 6.21, 1.22], [6.42, 1.04, 0.99], [8.45, 1.92, 0.2], [12.31, 8.47, 12.35], [12.67, 4.27, 1.73], [11.56, 9.68, 5.91], [12.08, 0.78, 14.37], [12.92, 13.43, 11.69], [10.9, 3.25, 2.93], [13.15, 6.15, 4.81], [9.15, 7.2, 10.23], [1.25, 13.06, 6.79], [8.97, 12.46, 6.72], [5.44, 4.17, 13.14], [0.24, 3.73, 7.93], [4.77, 8.67, 3.04], [9.24, 5.74, 0.54], [7.68, 0.27, 9.56], [6.84, 10.58, 9.6], [1.09, 2.47, 1.48], [3.47, 9.77, 8.05], [1.9, 6.86, 7.16], [1.79, 4.02, 13.01], [2.83, 12.96, 12.52], [12.02, 8.12, 1.73], [1.8, 4.78, 4.86], [2.36, 5.27, 11.11], [5.07, 13.64, 12.17], [13.81, 1.82, 4.7], [12.37, 0.44, 8.18], [13.36, 3.93, 9.9], [9.55, 3.95, 10.5], [7.35, 9.15, 12.97], [11.49, 2.73, 13.23], [9.38, 12.41, 0.15], [4.31, 3.21, 6.69], [10.72, 10.36, 9.19], [2.23, 12.02, 2.41], [3.35, 11.37, 9.75]]}}, "density": {"method": "The volume that VASP's r²SCAN+rVV10 gave after the learned potential's quench.", "known_error": "It was about 4% under the measured density in 32 chalcogenide glasses and films.", "g_per_cm3": 4.34}, "thermal_conductivity": {"method": "Calculated by the harmonic theory of Allen and Feldman, in r²SCAN+rVV10 without spin, by our plane-wave PAW DFT code. That relaxed the cell's atoms again at its volume, to 0.003 eV/Å, and found its force constants by perturbation theory, at 300 eV and Γ. They were interpolated to 4×4×4 wavevectors. The long-ranged forces of the Born charges are left out in this cell, where the filled and empty levels at that k-point, which may be a defect's, lie within 0.5 eV, and the levels there are smeared by 0.05 eV. A mode's diffusivity sums its couplings to the others by the heat flux, and we gave that sum's delta function a Gaussian's standard deviation of 0.38 meV, which is four spacings of the lower half of the modes. The modes have Bose–Einstein statistics, and the structure is frozen at every temperature. Anharmonicity, the long free paths of sound waves, any electrons' heat and a film's interfaces are left out.", "known_error": "It usually reads low, and it failed its check on changes. For about 35 chalcogenide glasses and films at room temperature, it gave a median of about 0.75 of the measured value, and 0.6 to 1.15 for eight in ten. Most bulk selenides read about 0.7, as did Ge₂Sb₂Te₅, the best-measured film, while one laboratory's films and two Te-rich glasses mostly read high. It followed the changes among bulk Ge–Ga–Se glasses, but among like tellurides it did worse than assuming none. Other temperatures are unchecked, and many such glasses soften or crystallise below 600 K.", "at_300_k_w_per_m_k": 0.139, "along_x_y_and_z_at_300_k_w_per_m_k": [0.142, 0.153, 0.121], "by_temperature_w_per_m_k": {"100 K": 0.126, "150 K": 0.133, "200 K": 0.136, "250 K": 0.138, "300 K": 0.139, "400 K": 0.14, "500 K": 0.14, "600 K": 0.14}}, "run_times": ["r²SCAN+rVV10 relaxation, perturbation theory and Allen–Feldman sums in our DFT code (100 atoms): 988 s on 16 vCPUs (AMD EPYC)."]}